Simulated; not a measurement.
{"formula": "Li3Ni3IO8", "space_group": "R-3m", "property": "altermagnetism and spin splitting", "method": {"name": "r²SCAN+U (U = 2.4 eV on Ni)", "program": "dft", "known_error": "Its classing of a given order agreed with a second analysis for all 137 antiferromagnets in our tests, so it is as sure as the calculated order and structure."}, "notes": ["These values belong to the calculated collinear order, which may well not be the real one, and another order would have others.", "The values leave out spin–orbit coupling.", "The remaining notes are on the crystal's structure and ground state.", "In our tests on oxides of divalent Mn or Ni, the gap in r²SCAN with a U was mostly too narrow, by up to 1.8 eV.", "r²SCAN+U can choose the wrong magnetic order, or give one to a crystal that really has none."], "caution": "The crystal's structure or ground state is in some doubt; see the notes after the results.", "structure": {"cell": {"a": 6.016, "c": 14.534}, "sites": [["Li", "9d", 0.5, 0, 0.5], ["Ni", "9e", 0.5, 0, 0], ["I", "3a", 0, 0, 0], ["O", "6c", 0, 0, 0.2612], ["O", "18h", 0.1481, 0.8519, 0.0746]], "relaxed_in": "r²SCAN+U (U = 2.4 eV on Ni)", "starting_structure": "a calculated one from the Alexandria database"}, "values": {"is_altermagnet": false, "largest_spin_moment_within_a_sphere_μB": 1.68}, "ground_state": {"method": "r²SCAN+U", "program": "dft", "energy_above_hull_meV_per_atom": 55, "magnetic_order": "antiferromagnetic", "kind_of_order_is_decided_in_this_method": false}, "notes_on_the_results": {"notes": ["In the calculated order, spins are parallel out to 3.01 Å, and opposed in all of the Ni–Ni pairs at 5.15 Å and in none at 5.21 Å. The real crystal's pattern can be another.", "It isn't an altermagnet, since a translation takes one spin's atoms to the other's, which makes the two spins' bands the same at every k-point. None of the orders that were searched is one.", "The remaining notes are on the crystal's structure and ground state.", "The magnetic order is undecided, since the lowest states are too close to rank with confidence.", "The gap depends on the order: in r²SCAN+U and on the same k-points, another state, with a net moment of 6.0 μB per formula unit, has a gap that is 0.12 eV narrower."]}}